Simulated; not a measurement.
{"material": "amorphous As₃₃Se₅₃S₁₄", "nominal_atomic_percent": {"As": 33.0, "S": 14.0, "Se": 53.0}, "how_its_cells_were_made": "A learned potential (a NEP) cooled 6 melts of about 100 atoms (starting temperature 1200 K) at 0.7 K/ps, under 0.3 GPa, and another, PET-MAD, annealed them. VASP, in r²SCAN+rVV10 without spin, then relaxed each glass's atoms and volume at 0 K. The melts were cooled under a load, which was chosen to bring six trial glasses near their measured densities. So fast a quench leaves more disorder than a real glass has, and the composition may really crystallise or unmix.", "cell": "Number 6 of 6. One cell's values scatter about the glass's.", "atoms_in_the_cell": {"As": 34, "S": 14, "Se": 54}, "structure": {"method": "A learned potential's quench, last relaxed in r²SCAN+rVV10 by our DFT code.", "cubic_cell_side_angstrom": 14.216, "positions_angstrom": {"As": [[11.48, 13.5, 3.62], [5.2, 5.5, 3.62], [10.8, 4.48, 4.35], [0.14, 9.84, 8.56], [0.12, 8.27, 11.64], [0.85, 13.3, 9.65], [5.52, 8.28, 13.52], [2.89, 9.63, 5.17], [13.99, 5.79, 11.45], [3.06, 4.95, 12.06], [13.55, 11.3, 1.73], [9.41, 0.98, 9.84], [1.78, 4.99, 1.06], [13.01, 1.3, 7.51], [4.4, 11.37, 12.76], [11.98, 3.5, 9.76], [12.43, 6.19, 1.38], [9.36, 10.84, 10.86], [0.81, 11.36, 12.75], [3.16, 0.58, 12.07], [6.35, 3.81, 12.64], [10.26, 8.27, 3.89], [10.2, 12.28, 0.18], [7.36, 9.92, 8.43], [7.01, 2.04, 7.43], [11.2, 0.86, 12.75], [7.74, 6.27, 5.95], [4.04, 8.4, 8.38], [9.7, 14.04, 6.72], [8.63, 11.42, 4.44], [4.12, 0.19, 8.82], [8.32, 0.95, 1.55], [3.79, 1.94, 0.92], [1.71, 8.6, 1.73]], "S": [[1.97, 2.58, 6.52], [7.18, 11.17, 10.36], [10.39, 13.4, 8.8], [2.44, 4.33, 5.66], [11.11, 0.12, 0.7], [2.11, 6.45, 13.54], [12.88, 9.13, 10.14], [1.67, 6.55, 2.72], [2.28, 0.54, 1.9], [9.7, 3.82, 13.32], [11.41, 12.89, 5.8], [2.54, 11.56, 14.16], [2.15, 13.79, 7.85], [12.28, 13.23, 11.88]], "Se": [[3.22, 13.92, 3.75], [13.43, 5.41, 6.64], [3.64, 3.67, 3.84], [1.95, 2.09, 13.48], [0.16, 1.69, 5.53], [11.18, 10.82, 1.92], [8.08, 8.41, 2.81], [3.61, 2.11, 10.22], [8.48, 3.91, 11.48], [4.19, 7.8, 6.07], [12.86, 8.66, 13.51], [7.51, 4.44, 0.45], [1.87, 5.75, 10.13], [8.42, 5.1, 7.97], [9.54, 9.14, 9.15], [5.87, 10.5, 0.23], [7.25, 4.43, 4.48], [9.17, 9.61, 12.96], [10.18, 6.58, 5.71], [14.21, 13.64, 12.93], [0.52, 7.34, 6.37], [8.07, 12.77, 1.23], [5.04, 0.51, 13.61], [14.16, 2.53, 9.24], [11.41, 1.71, 3.92], [13.82, 13.02, 3.42], [4.17, 10.87, 8.14], [13.22, 9.13, 6.55], [5.31, 5.44, 1.25], [7.16, 0.44, 9.22], [6.83, 9.82, 4.25], [7.77, 12.56, 6.37], [13.13, 4.93, 4.33], [5.2, 13.05, 2.93], [10.33, 5.2, 2.11], [14.18, 9.47, 3.15], [2.02, 11.38, 10.61], [6.28, 7.82, 8.99], [3.67, 9.47, 2.9], [12.42, 5.89, 9.64], [9.99, 9.81, 5.67], [13.52, 12.08, 8.27], [5.27, 5.85, 11.65], [7.74, 7.82, 12.59], [4.83, 1.28, 6.8], [6.4, 4.09, 8.59], [6.16, 1.06, 2.74], [9.05, 0.04, 12.04], [13.7, 4.2, 0.89], [4.07, 9.2, 11.76], [11.42, 6.75, 13.5], [9.06, 1.3, 3.87], [11.2, 2.99, 7.51], [4.52, 11.32, 5.87]]}}, "density": {"method": "The volume that VASP's r²SCAN+rVV10 gave after the learned potential's quench.", "known_error": "It was about 4% under the measured density in 32 chalcogenide glasses and films.", "g_per_cm3": 4.2}, "thermal_conductivity": {"method": "Calculated by the harmonic theory of Allen and Feldman, in r²SCAN+rVV10 without spin, by our plane-wave PAW DFT code. That relaxed the cell's atoms again at its volume, to 0.003 eV/Å, and found its force constants by perturbation theory, at 300 eV and Γ. They were interpolated to 4×4×4 wavevectors, with the long-ranged forces of the Born charges. A mode's diffusivity sums its couplings to the others by the heat flux, and we gave that sum's delta function a Gaussian's standard deviation of 0.39 meV, which is four spacings of the lower half of the modes. The modes have Bose–Einstein statistics, and the structure is frozen at every temperature. Anharmonicity, the long free paths of sound waves, any electrons' heat and a film's interfaces are left out.", "known_error": "It usually reads low, and it failed its check on changes. For about 35 chalcogenide glasses and films at room temperature, it gave a median of about 0.75 of the measured value, and 0.6 to 1.15 for eight in ten. Most bulk selenides read about 0.7, as did Ge₂Sb₂Te₅, the best-measured film, while one laboratory's films and two Te-rich glasses mostly read high. It followed the changes among bulk Ge–Ga–Se glasses, but among like tellurides it did worse than assuming none. Other temperatures are unchecked, and many such glasses soften or crystallise below 600 K.", "at_300_k_w_per_m_k": 0.157, "along_x_y_and_z_at_300_k_w_per_m_k": [0.157, 0.143, 0.17], "by_temperature_w_per_m_k": {"100 K": 0.142, "150 K": 0.15, "200 K": 0.154, "250 K": 0.156, "300 K": 0.157, "400 K": 0.158, "500 K": 0.158, "600 K": 0.159}}, "dielectric_response": {"method": "Perturbation theory in r²SCAN+rVV10 by our DFT code, on one shifted k-point, with the ions' part from the harmonic modes at Γ. One soft mode can dominate that part in a cell.", "known_error": "These weren't checked against measurements, and defect levels in a quenched cell's gap can inflate them. In 99 chalcogenide cells the electronic constant was a median 6% above that of a method in VASP, and the static one 9%. In this cell, the program warned that the k-points may be too few for this response.", "electronic_dielectric_constant": 8.33, "static_dielectric_constant": 13.0, "mean_born_charges_e": {"As": 1.89, "S": -1.23, "Se": -0.87}}, "run_times": ["r²SCAN+rVV10 relaxation, perturbation theory with a field and Allen–Feldman sums in our DFT code (102 atoms): 914 s on 16 vCPUs (AMD EPYC)."]}